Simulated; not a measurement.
{"formula": "HgFeO3", "space_group": "P2_1/m", "property": "relaxed structure and formation energy", "method": {"name": "r²SCAN+U+rVV10 (U = 2.5 eV on Fe)", "program": "dft", "known_error": "On oxides and halides with a U in our tests, it missed measured formation enthalpies by 0.03 eV per atom and volumes by 2% on average. Its competing phases and elements may have used any of our builds. Put on one zero, their energies agreed within 0.13 meV per atom in nine of ten, but about one magnetic run in fifty ended in another state."}, "notes": ["A learned potential took the relaxation's first steps, and DFT finished it. No distortion of lower symmetry was looked for, except any that an order of spins or orbitals brings, so the crystal may be unstable against one.", "The values with spin–orbit coupling rest on a further run, with no atom moved and the spins started along c. All the others leave it out.", "The hull is built from a list of measured and predicted phases of these elements, in the same method. Most of those were relaxed by a learned potential and then loosely by DFT, which in a few left the potential's cell as it was.", "The energies of the metals with a U, and of O₂, F₂ and Cl₂, each have a shift that is fitted to measured formation enthalpies.", "A label such as O1 counts that element's sites, in the structure's order.", "The formation energy is relative to solid Hg, Fe's fitted energy and O₂'s fitted energy.", "Our list of phases has no other structure of this formula, so none was compared.", "In our tests on oxides, the gap in r²SCAN with a U missed measured ones by 0.5 eV on average, and was about as often too wide as too narrow.", "With spin–orbit coupling a gap in r²SCAN+U+rVV10 is usually too narrow, so it needn't be nearer the real one than the gap without.", "r²SCAN+U+rVV10 can choose the wrong magnetic order, or give one to a crystal that really has none."], "caution": "Some of these results are doubtful; see the notes after them.", "structure": {"cell": {"a": 5.465, "b": 3.455, "c": 7.552, "beta": 106.28}, "sites": [["Hg", "2e", 0.2004, 0.25, 0.3534], ["Fe", "2e", 0.373, 0.25, 0.8405], ["O", "2e", 0.0579, 0.25, 0.6724], ["O", "2e", 0.5544, 0.25, 0.6672], ["O", "2e", 0.6682, 0.25, 0.0595]], "relaxed_in": "r²SCAN+U+rVV10 (U = 2.5 eV on Fe)", "before_relaxation": {"source": "a calculated one from the Alexandria database", "space_group": "P2_1/m", "cell": {"a": 5.604, "b": 3.522, "c": 7.782, "beta": 104.92}, "sites": [["Hg", "2e", 0.1757, 0.25, 0.3477], ["Fe", "2e", 0.3903, 0.25, 0.8389], ["O", "2e", 0.0793, 0.25, 0.6673], ["O", "2e", 0.5899, 0.25, 0.676], ["O", "2e", 0.6547, 0.25, 0.0725]]}}, "values": {"formation_energy_eV_per_atom": -0.862, "energy_above_hull_meV_per_atom": 186, "band_gap_eV": 0.12, "gap_is_direct": true, "least_direct_gap_eV": 0.12, "density_g_per_cm3": 7.39, "volume_Å3_per_atom": 13.69, "magnetic_order": "antiferromagnetic", "kind_of_order_is_decided_in_this_method": true, "net_moment_μB_per_formula_unit": 0.0, "formation_energy_with_spin_orbit_eV_per_atom": -0.861, "band_gap_with_spin_orbit_eV": 0.0, "dimensions_of_bonding": 3, "is_polar": false, "nearest_neighbours_Å": {"Fe–O": 1.83, "Hg–O": 2.2}, "neighbours": {"Hg": "6 O (4 at 2.20 to 2.22 and 2 at 2.61 to 2.73 Å) [1 more O at 3.13 Å]", "Fe": "5 O at 1.83 to 1.96 Å", "O1": "1 Fe at 1.83 Å and 3 Hg (2 at 2.20 and 1 at 2.73 Å)", "O2": "1 Fe at 1.85 Å and 3 Hg (2 at 2.22 and 1 at 2.61 Å)", "O3": "3 Fe (2 at 1.92 and 1 at 1.96 Å)"}, "shortest_distances_of_other_pairs_Å": {"Fe–Fe": 2.97, "Hg–Hg": 3.45, "Hg–Fe": 3.52}, "lowest_mixture_of_other_formulas": [{"formula": "Fe2O3", "space_group": "R-3c", "share_of_atoms": 0.5, "formation_energy_eV_per_atom": -1.715, "structure_is_from": "the Materials Project"}, {"formula": "HgO", "space_group": "Pnma", "share_of_atoms": 0.4, "formation_energy_eV_per_atom": -0.475, "structure_is_from": "the Materials Project"}, {"formula": "O2", "share_of_atoms": 0.1}], "energy_above_that_mixture_meV_per_atom": 186}, "notes_on_the_results": {"notes": ["Through its 6 O, Hg shares edges with 6 Hg and 1 Fe, and corners with 4 Fe. Through its 5 O, Fe shares edges with 1 Hg and 2 Fe, and corners with 4 Hg and 2 Fe (Fe–O–Fe 128°).", "The strongest bonds, judged by their lengths, form layers, but the longer bonds between those, of which the shortest is Hg–O at 2.61 Å, add up to enough for the network to count as three-dimensional. They wouldn't if all were about 0.1 Å longer, so calling it three-dimensional says little about how firmly the layers hold.", "Occupations of the d shells' natural orbitals, out of 1 for each spin, with U = 2.5 eV on Fe: Fe, majority 0.99 × 3, 0.98, 0.86 and minority 0.31, 0.24, 0.16 × 2, 0.13.", "The electrons with a U may settle in several states, and this is the lowest that a search found in this cell.", "The band gap is direct, at a point near k = (0.49, 0.18, −0.52). Here k is in the reciprocal axes of the conventional cell.", "With spin–orbit coupling any gap is at most 0.04 eV."]}, "run_times": {"relaxation_and_ground_state": ["The learned potential PET-OMat, first guess at the structure, which DFT may not use (10 atoms): 6 s on 4 vCPUs (AMD EPYC).", "r²SCAN+U+rVV10 single point, 6 runs (10 atoms): from 9 s (140 k-points, light settings) to 20 s (72 k-points, spin-polarised) on 4 vCPUs (Intel Xeon), summing to 80 s.", "r²SCAN+U+rVV10 single point, 14 runs (spin-polarised, light settings): from 7 s (10 atoms, 144 k-points) to 12 s (20 atoms, 72 k-points) on 16 vCPUs, summing to 2.0 min.", "r²SCAN+U+rVV10 search for the lowest filling of the orbitals, 2 runs (10 atoms, 18 k-points, spin-polarised, light settings): 22 to 25 s each on 4 vCPUs (Intel Xeon).", "r²SCAN+U+rVV10 relaxation, 4 runs (10 atoms, spin-polarised): from 16 s (616 k-points, 2 steps) to 32 s (280 k-points, 9 steps) on 16 vCPUs, summing to 89 s.", "r²SCAN+U+rVV10 single point with band energies, 3 runs (10 atoms, 280 k-points, spin-polarised): from 21 s (bands at 46 k-points) to 31 s (bands at 253 k-points) on 16 vCPUs (Intel Xeon), summing to 75 s.", "r²SCAN+U+rVV10 single point with band energies (10 atoms, 96 k-points, bands at 16 k-points, spin-polarised): 17 s on 4 vCPUs (Intel Xeon).", "r²SCAN+U+rVV10+SOC single point with band energies (10 atoms, 96 k-points, bands at 16 k-points): 25 s on 16 vCPUs (Intel Xeon).", "Together these used 93 vCPU-minutes."]}}